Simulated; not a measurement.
{"formula": "Sn3GeO8", "space_group": "Immm", "property": "elastic stiffness", "method": {"name": "r²SCAN, from the stresses under strains of about 1% with the atoms relaxed, at 0 K", "program": "dft", "known_error": "In our tests of r²SCAN on semiconductors and insulators without moments, the bulk modulus was typically 6% from the measured one (167 crystals), and the shear modulus 4%, mostly too high (57)."}, "notes": ["The constants are the independent ones, in Voigt's notation, with x along a and y in the plane of a and b.", "The first three moduli are a polycrystal's, as Hill's means of Reuss's and Voigt's bounds, and they give the sound speeds and the Debye temperature. The hydrostatic bulk modulus is a single crystal's, in the limit of zero pressure. The minimum conductivity is Cahill's estimate of what vibrations alone would carry in the same solid fully disordered, at high temperature, and isn't the crystal's.", "An elastically stable crystal can still have unstable vibrations.", "The values leave out spin–orbit coupling.", "The remaining notes are on the crystal's structure and ground state.", "The gap of an oxide of Zn, Cd, In or tetravalent Sn in r²SCAN is often half the real one."], "caution": "Some of these results are doubtful; see the notes after them.", "values": {"bulk_modulus_GPa": 213, "shear_modulus_GPa": 102, "young_modulus_GPa": 264, "poisson_ratio": 0.29, "elastically_stable": true, "elastic_constants_GPa": {"C11": 467, "C12": 177, "C13": 133, "C22": 425, "C23": 9.2, "C33": 434, "C44": 38.7, "C55": 94.0, "C66": 121}, "density_g_per_cm3": 6.77, "hydrostatic_bulk_modulus_GPa": 208, "bulk_modulus_bounds_GPa": [208, 218], "shear_modulus_bounds_GPa": [86.2, 118], "universal_anisotropy_index": 1.9, "bulk_over_shear_modulus": 2.09, "young_moduli_along_x_y_z_GPa": [355, 353, 392], "linear_compressibilities_along_x_y_z_per_TPa": [0.82, 1.97, 2.01], "longitudinal_sound_speed_km_per_s": 7.18, "transverse_sound_speed_km_per_s": 3.88, "mean_sound_speed_km_per_s": 4.33, "debye_temperature_K": 574, "minimum_lattice_thermal_conductivity_W_per_m_K": 1.6}, "structure": {"cell": {"a": 6.239, "b": 6.609, "c": 6.627}, "sites": [["Sn", "2a", 0, 0, 0], ["Sn", "4f", 0.2494, 0.5, 0], ["Ge", "2b", 0, 0.5, 0.5], ["O", "4g", 0, 0.3028, 0], ["O", "4h", 0, 0.2028, 0.5], ["O", "8m", 0.2675, 0, 0.1874]], "relaxed_in": "r²SCAN", "starting_structure": "an ordered model of a disordered alloy, made by putting other elements into a structure from the Materials Project or the Crystallography Open Database and relaxing it with the learned potential PET-OMat"}, "ground_state": {"method": "r²SCAN", "program": "dft", "energy_above_hull_meV_per_atom": 35, "magnetic_order": "none"}, "notes_on_the_results": {"notes": ["The crystal is so anisotropic that its polycrystal's shear modulus, and what follows from that, is only a rough guide."]}, "run_times": {"this_property": ["r²SCAN relaxation in a fixed cell for the elastic constants, 6 runs (12 atoms, 5×5×5 k-mesh): from 7 s to 9 s (both of those: 4 steps) on 16 vCPUs (AMD EPYC), summing to 50 s.", "r²SCAN relaxation in a fixed cell for the elastic constants (12 atoms, 5×5×5 k-mesh, 3 steps): 14 s on 4 vCPUs (AMD EPYC).", "Together these used 14 vCPU-minutes."]}}